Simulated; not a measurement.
{"formula": "Bi4In2S9", "space_group": "P-3c1", "property": "point defect", "of": {"defect": "Bi on In's site"}, "method": {"name": "HSE06 supercell at one k-point, with the atoms held where r²SCAN+rVV10 left them after a search in PBEsol, and corrected for its size", "program": "VASP 6.6.1, with our DFT code for the band gap and the permittivities, and pydefect 0.10.1 for the correction"}, "notes": ["Charges from +2 to 0 were calculated, in a supercell of 90 atoms whose images lie 11.9 Å apart. There, at one mean-value k-point, away from Γ, VASP relaxed ten defect structures with PBEsol, and then, with r²SCAN+rVV10, the best at each charge that the defect held. A relaxation stops, often at its first step in the second functional, once it is predicted to gain under 4 meV more in the first or 8 meV in the second, and that gain is counted. One that runs out of steps may have up to 50 meV left. The size correction (after Kumagai and Oba) uses a static permittivity of 36 to 42 by axis.", "Only the nearest neighbours are listed, so longer bonds may be left out.", "The remaining notes are on the crystal's structure and ground state.", "The ground state's band edges weren't searched for again with spin–orbit coupling, so its gap with that may be too wide. The ground state's two gaps alone don't show whether spin–orbit coupling has inverted the bands.", "Without spin–orbit coupling, the gap in r²SCAN+rVV10 of a compound of Pb, Bi or Po can be far wider than the real one, as it is in PbTe and Bi₂Te₃.", "With spin–orbit coupling a gap in r²SCAN+rVV10 is usually too narrow, unless the bands are inverted, so it needn't be nearer the real one than the gap without."], "caution": "Some of these results are doubtful; see the notes after them.", "values": {"host_band_gap_eV": 1.26, "stable_charges": [0], "further_charges_may_be_stable": true, "transition_levels": []}, "structure": {"cell": {"a": 6.896, "c": 18.559}, "sites": [["Bi", "4d", "1/3", "2/3", 0.02], ["Bi", "4d", "1/3", "2/3", 0.3137], ["In", "4c", 0, 0, 0.1509], ["S", "6f", 0.2833, 0, 0.25], ["S", "12g", 0.0316, 0.348, 0.9142]], "relaxed_in": "r²SCAN+rVV10", "starting_structure": "a calculated one from the Alexandria database"}, "ground_state": {"method": "r²SCAN+rVV10", "program": "our DFT code", "energy_above_hull_meV_per_atom": 69, "magnetic_order": "none"}, "notes_on_the_results": {"notes": ["VASP then ran HSE06 on one of the defect's structures and on the perfect cell, with the atoms held. Those are the states that were stable in r²SCAN or might become so, and the hybrid hasn't tested any other charge. The valence-band top is the perfect cell's highest level, moved by r²SCAN's step from its k-point to the true top, and the gap of 1.3 eV is HSE06's by our DFT code. These values leave out spin–orbit coupling, which narrows the ground state's gap by 0.34 eV.", "The defect is neutral at every Fermi level, with no level found in the gap. No positive state was found to be stable in the gap. No negative state was found to be stable in the gap.", "Counting from the valence-band top, the study from r²SCAN+rVV10's energies, in the same gap, has no level in the gap.", "At a charge of 0, it has 6 S at 2.76 to 2.79 Å, where In had 6 S at 2.60 to 2.68 Å.", "No run was made at a negative charge, since the search stops where PBEsol shows no level of the defect's own for more electrons, so such a state isn't ruled out."], "on_the_method": {"known_error": "This sort of defect wasn't checked systematically, but donors' levels deeper than 0.1 eV were 0.3 eV from measured ones on average, and anion vacancies' 0.5 eV."}}, "run_times": {"this_property": ["Our DFT code, r²SCAN single point (30 atoms, 36 k-points): 43 s on 4 vCPUs (Intel Xeon Platinum 8259CL).", "Our DFT code, r²SCAN single point (30 atoms, 72 k-points): 13 s on 16 vCPUs (AMD EPYC).", "Our DFT code, r²SCAN single point with band energies, 2 runs (30 atoms, 36 k-points): 11 s (bands at 4 k-points) and 26 s (bands at 48 k-points) on 16 vCPUs (AMD EPYC).", "Our DFT code, HSE06 single point (30 atoms, 36 k-points): 3.1 min on 32 vCPUs (AMD EPYC).", "Our DFT code, r²SCAN single point with band energies (30 atoms, 36 k-points, bands at 4 k-points): 18 s on 4 vCPUs (AMD EPYC 9R45).", "Our DFT code, r²SCAN DFPT Γ-point phonons, permittivity and Born charges with their ground state (30 atoms, 36 k-points, further k-points of its own for the field's response): 11 s on one H100 GPU.", "pydefect, finite-size charge corrections, 5 runs: 2 to 3 s each on 4 vCPUs (Intel Xeon), summing to 11 s.", "Its runs, timed or not, include those on the perfect crystal, and the semilocal search for the defect's structures."]}}